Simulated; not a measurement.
{"defect": "a vacancy of S", "passivant": "O", "place": "1.5 Å into the monolayer MoS₂ from interface 1, monolayer MoS₂ under amorphous Al₂O₃", "stack": "amorphous Al₂O₃ on monolayer MoS₂", "series": ["the passivants of one S vacancy (at S24, a vacancy of S) in a stack of amorphous Al₂O₃ on monolayer MoS₂, by the passivant"], "model": "The clean cell has 210 atoms and is 12.7 × 11.0 Å in the plane. It repeats 6 Å of monolayer MoS₂ and 13 Å of amorphous Al₂O₃, with no vacuum. The periodic stack alternates unstrained monolayer MoS₂ with amorphous Al₂O₃, whose outermost O atoms are 11 Å apart, across van der Waals gaps. The oxide's faces have 2.9 hydroxyl groups per nm². The oxide was melted and quenched alone, between flat walls, on the learned potential NEP89, and then annealed on the learned potential PET-MAD, while a restraint kept the film from polarising along the normal. This one was chosen from 8 that r²SCAN+rVV10 relaxed, by their energies, gaps, built-in fields and odd coordinations. r²SCAN+rVV10 aged it by keeping whichever of 168 local disturbances lowered it, and relaxed its atoms and its period. It is one model of many possible local structures. The disorder of so small a cell leaves a built-in field of about 0.4 V/nm in the film, in HSE06, which shifts its levels with depth.", "method": "Plane-wave PAW DFT in our DFT code, with waves that fade out about a cutoff of 510 eV and end at 561, the one k-point (¼, ¼, ¼) and 0.01 eV of Gaussian smearing. The meta-GGA r²SCAN and the screened hybrid HSE06 each relaxed all the atoms, at a fixed lattice. In this stack r²SCAN has rVV10 and HSE06 has D3(BJ), and the others have no dispersion. In the model that corrects for periodic images, the sheet has its bulk crystal's permittivities over one layer's spacing, and a further 0.6 Å of vacuum, with smoothed edges, parts it from the insulator on each side. That width was fitted to the far atoms' potentials in 58 charged states of such stacks with glasses, and in five with h-BN. The learned potential PET-MAD, which knows no charge, relaxed 48 starts of the bare defect and 42 with the passivant, and proposed their forms. Rough neutral single points, and then the relaxed states' orbitals, suggested which charges could be stable with the Fermi level between about -0.3 and 2.4 eV on HSE06's scale below. No charge past ±4 was tried, nor past ±2 in a cell that differs from the clean one only by an O atom or an added H. r²SCAN relaxed the likeliest forms, and any that were built by rule, with the charge +4, +3, +2, +1, 0, −1, −2, −3 or −4 when bare and +2, +1, 0, −1 or −2 with the passivant. In each charge that the bare defect or the passivated one held, it also relaxed any new form among the lowest two that another learned potential found from those forms and 32 or more distortions. For the bare and the passivated defect that search had two rounds, whose starts and forms are counted together, repeats included. The second had more and other distortions, and handed up to twice as many forms to r²SCAN. HSE06 relaxed the lowest of them, and further starts. Each charge's lowest state was then solved again with a free spin and a search for lower electronic states. A charge counts only if it stays at the defect, and its periodic images are removed by this study's own solution of Komsa and Pasquarello's model for layered dielectrics. The single points are only of the charges that HSE06 holds. So small a cell can't show a shallow level. A layer's band edges are calculated apart, in the same functional on a k-mesh, and lined up by the potential at its inner atoms. They are the bulk material's, and lack a thin layer's confinement, though a monolayer's are those of the lone sheet. A crystal's have r²SCAN's shift from spin–orbit coupling, which nothing else has, and a glass's lie in the tails of its bands. No energy has vibrations or temperature.", "known_errors": "Against 10 measured activation energies of H₂'s reaction with dangling bonds and of the H's loss, with zero-point terms, HSE06 was 0.35 eV off on average (16% of their size). That missed our marks, but beat predicting no change between like cases. The others' mean misses were: HISS 0.36 eV (17%), r²SCAN 0.39 eV (18%). At the Si and Ge of a channel, its barriers counted from H₂ in the gas were on average 0.33 eV too low (21%), and its energies to free an H atom 0.48 eV too high (18%). Some of the measured barriers count from H₂ dissolved in the oxide, which could move that first error by 0.1 eV (6%) either way. Those are all in Si, SiGe, SiC or SiO₂, and no other material's, passivant's or step's energy was checked. r²SCAN's anharmonic X–H stretches were on average 2.6% from 12 measured ones, some of them on free surfaces. That failed our check, as it did no better between like cases than predicting no change. Against 10 measured levels of dangling bonds at Si and SiC under SiO₂, HSE06 was 0.58 eV off on average (28% of the gap). That failed our check, as it did no better between like cases than predicting no change. On Si its +1/0 levels were on average 0.31 eV too low (28%), and its 0/−1 levels 0.13 eV too high (12%). On SiC those of a C adatom over a second-layer C, which may not be the measured centre, were 2.01 eV too high (62%). Against 46 measured levels of main-group defects in bulk crystals, placed in the middle of such stacks' channels, HSE06 gave a value for 43, and was 0.13 eV off on average (7% of the gap). That missed our marks, but beat predicting no change between like cases. Against 24 measured levels of transition metals placed likewise, HSE06 was 0.18 eV off on average (13% of the gap). That passed our check. Against 9 measured levels in insulators, which are less surely assigned, HSE06 gave a value for 7, and was 0.54 eV off on average (8% of the insulator's calculated gap), mostly too low. That missed our marks, but beat predicting no change between like cases. Against 36 measured valence offsets at insulators, HSE06 was 0.73 eV off on average (36% of their size), mostly too low. That missed our marks, but beat predicting no change between like cases. HSE06's isotropic hyperfine couplings were a median of 22% from 9 measured ones. That missed our marks, but beat predicting no change between like cases. This stack's HSE06 barrier for holes from MoS₂ into amorphous Al₂O₃, as a mean over its interfaces, is 2.48 eV (75%) under one laboratory's measurement, which was probably on sapphire. A 4×4 k-mesh moved r²SCAN's formation energies of seven defects by up to 0.03 eV (about 1%) in a stack on Si that is 12 Å wide, and a Si vacancy's by 0.18 eV (about 5%) in one of 11 Å. The search for forms had one round unless the method says two, and it can miss a lower one, above all in a glass. After one round, a harder search put some charge over 0.1 eV lower in r²SCAN in 18 of 70 random defects, by 0.55 eV on average (19% of those formation energies) and up to 1.3. After two, a third round did so in 8 of 50 others, by 0.47 eV on average (23% of those formation energies) and up to 1.0. A state with fewer than two unpaired electrons had our DFT code's light search for lower electronic states, and its standard one lowered none of 180 such states. In 139 defects, VASP's r²SCAN levels on the same structures differed by 0.02 eV on average (0.8% of the first layer's HSE06 gap). In 73 cases drawn at random, a wider search from another seed found a passivated form over 0.1 eV lower in r²SCAN for 21, by up to 3.44 eV (74% of its binding energy). In 69 cases, VASP's r²SCAN binding energy on the same structures differed by 0.03 eV on average (0.5%).", "notes": ["Bare: HSE06's charge −1 has opposed spins, and is a broken-symmetry state.", "With the passivant: None of the other charges that were tried gave HSE06 a deep level in that range. This cell can't show a shallow level."], "conventions": "Edges, levels and orbitals count from each functional's own valence edge of monolayer MoS₂, where that layer comes nearest to the bare defect. A built-in field makes that edge vary with depth, which moves any energy that changes the charge. A binding energy is what it takes to remove the passivant, and a reaction energy is negative where passivation gives energy off. An energy at an edge or at mid-gap has the Fermi level there in monolayer MoS₂, and each defect in its lowest held charge. Atoms keep their numbers in the clean stack, added ones follow those, and z runs across the layers. Each near atom is at its periodic image nearest the defect, so a bond may cross the cell's edge. An IAO charge is an atom's charge in our DFT code's intrinsic atomic orbitals.", "band_edges_eV": {"HSE06": {"monolayer MoS₂": {"valence": 0.0, "conduction": 2.12}, "amorphous Al₂O₃": {"valence": -0.53, "conduction": 4.9}}, "HISS": {"monolayer MoS₂": {"valence": 0.0, "conduction": 2.14}, "amorphous Al₂O₃": {"valence": -1.05, "conduction": 5.46}}, "TASK": {"monolayer MoS₂": {"valence": 0.0, "conduction": 1.76}, "amorphous Al₂O₃": {"valence": -0.02, "conduction": 6.09}}, "r²SCAN": {"monolayer MoS₂": {"valence": 0.0, "conduction": 1.73}, "amorphous Al₂O₃": {"valence": -0.01, "conduction": 4.28}}}, "binding_energy_eV": {"against a free O atom": {"with both in charge 0": {"HSE06": 6.88, "HISS": 6.67, "r²SCAN": 7.16}, "at the valence edge": {"HSE06": 6.77, "HISS": 6.6, "r²SCAN": 7.16}, "at mid-gap": {"HSE06": 6.88, "HISS": 6.67, "r²SCAN": 7.16}, "at the conduction edge": {"HSE06": 6.09, "HISS": 5.5, "r²SCAN": 6.7}}}, "reaction_energy_at_mid-gap_eV": {"exchanging atoms with O₂ molecules": {"HSE06": -4.16, "HISS": -4.14, "r²SCAN": -4.33}, "from H₂O, giving off H₂": {"HSE06": -1.55, "HISS": -1.38, "r²SCAN": -1.84}}, "effect on the gap of monolayer MoS₂": {"bare, it has a deep level in the gap; with the passivant, it is neutral across the gap": ["HSE06", "HISS", "r²SCAN"]}, "lowest_held_charges_as_the_Fermi_level_rises_through_that_gap": {"bare": {"HSE06": ["+1", "0", "−1", "−2"], "HISS": ["+1", "0", "−1", "−2"], "TASK": ["0", "−1"], "r²SCAN": ["0", "−1"]}, "passivated": {"HSE06": ["0"], "HISS": ["0"], "r²SCAN": ["0"]}}, "charge_transition_levels_eV": {"bare": {"+1/0": {"HSE06": 0.11, "HISS": 0.07}, "0/−1": {"HSE06": 1.4, "HISS": 1.14, "TASK": 1.44, "r²SCAN": 1.27}, "−1/−2": {"HSE06": 2.06, "HISS": 1.97, "TASK": 2.06, "r²SCAN": 1.83}}, "passivated": "No deep level was found."}, "agreement_of_the_functionals": {"spread_of_the_binding_energy_at_mid-gap": "0.49 eV, or 7% of HSE06's binding energy", "all_give_the_reaction_with_the_elements_one_sign": true, "all_give_one_effect_on_the_gap": true}, "bare_at_mid-gap_in_HSE06": [{"charge": "0", "net_spin_moment_mu_B": 0, "atoms": [{"atom": "Mo38", "bonds_angstrom": {"S25": 2.354, "S27": 2.37, "S28": 2.371, "S40": 2.373, "S39": 2.382}, "iao_charge": 0.37, "iao_charge_in_the_clean_stack": 0.41}, {"atom": "Mo35", "bonds_angstrom": {"S25": 2.355, "S22": 2.374, "S37": 2.375, "S21": 2.383, "S36": 2.384}, "iao_charge": 0.38, "iao_charge_in_the_clean_stack": 0.41}, {"atom": "Mo23", "bonds_angstrom": {"S25": 2.356, "S11": 2.364, "S14": 2.381, "S13": 2.381, "S10": 2.383}, "iao_charge": 0.38, "iao_charge_in_the_clean_stack": 0.41}], "distances_across_the_defect_angstrom": {"Mo38–Mo35": 3.07, "Mo38–Mo23": 3.07, "Mo35–Mo23": 3.08}, "largest_move_of_a_host_atom_angstrom": {"within 5 Å": 0.14, "beyond": 0.1}, "localised_orbitals": [{"eV": -0.17, "spin": "both", "filling": 1.0, "share_on_the_near_atoms": 0.47, "largest_shares": {"Mo23": 0.1, "Mo35": 0.1, "Mo38": 0.1, "Mo41": 0.04}}, {"eV": 1.76, "spin": "both", "filling": 0.0, "share_on_the_near_atoms": 0.74, "largest_shares": {"Mo35": 0.23, "Mo38": 0.2, "Mo23": 0.14}}, {"eV": 1.79, "spin": "both", "filling": 0.0, "share_on_the_near_atoms": 0.76, "largest_shares": {"Mo23": 0.24, "Mo38": 0.18, "Mo35": 0.16}}], "included_correction_for_periodic_images_eV": 0.0}], "passivated_in_HSE06": [{"charge": "0", "net_spin_moment_mu_B": 0, "atoms": [{"atom": "O211", "bonds_angstrom": {"Mo38": 2.044, "Mo35": 2.05, "Mo23": 2.052}, "bond_angles_degrees": [95.3, 95.4, 95.6], "iao_charge": -0.68}], "new_bonds_angstrom": {"Mo23–O211": 2.05, "Mo35–O211": 2.05, "Mo38–O211": 2.04}, "largest_move_of_a_host_atom_angstrom": {"within 5 Å": 0.15, "beyond": 0.08}, "included_correction_for_periodic_images_eV": 0.0, "near_atoms_angstrom": {"O211": [0.0, 0.0, 0.0], "Mo38": [0.01, 1.74, -1.07], "Mo35": [1.52, -0.88, -1.06], "Mo23": [-1.52, -0.87, -1.07], "S25": [0.01, -0.01, -2.7], "S10": [-1.55, -2.67, 0.53], "S27": [-1.56, 2.69, 0.47], "S36": [3.11, 0.0, 0.52], "S21": [1.55, -2.69, 0.52], "S13": [-3.11, 0.0, 0.5], "S39": [1.55, 2.7, 0.51], "Mo20": [0.0, -3.64, -1.01], "Mo45": [3.16, 1.83, -1.02], "Mo26": [-3.17, 1.82, -1.03], "S28": [-1.56, 2.74, -2.55], "S11": [-1.61, -2.74, -2.53], "S37": [3.16, -0.01, -2.55]}}], "charges_tried_and_not_held_with_the_passivant": {"HSE06": {"+1": "a hole lay in the stack's own filled states, wholly or in part"}, "r²SCAN": {"+2": "a hole lay in the stack's own filled states, wholly or in part", "+1": "a hole lay in the stack's own filled states, wholly or in part", "−1": "an electron lay in the stack's own empty states, wholly or in part", "−2": "an electron lay in the stack's own empty states, wholly or in part"}}, "run_times": ["r²SCAN relaxation in our DFT code, 25 runs (209 to 210 atoms): 71 to 1,337 s each on 16 vCPUs (AMD EPYC, AMD EPYC 9755, Intel Xeon).", "search of the defect's forms with the learned potential PET-MAD, 4 runs (209 to 210 atoms): 114 to 213 s each on 16 vCPUs (AMD EPYC).", "r²SCAN single point with a search for lower states in our DFT code, 4 runs (209 to 210 atoms): 204 to 1,558 s each on 16 vCPUs (AMD EPYC, Intel Xeon).", "r²SCAN rough single points on the proposed forms in our DFT code, 3 runs (209 to 210 atoms): 91 to 183 s each on 16 vCPUs (AMD EPYC 9755, Intel Xeon).", "relaxations with a learned potential, and not DFT, 8 runs (209 to 210 atoms): 5 to 14 s each on one shared H100.", "HSE06 relaxation in our DFT code, 8 runs (209 to 210 atoms): 417 to 2,511 s each on 16 vCPUs (AMD EPYC, AMD EPYC 9755, Intel Xeon, Intel Xeon 6975P-C).", "HSE06 single point with a search for lower states in our DFT code (210 atoms): 40 s on one H200.", "HSE06 single point with a search for lower states in our DFT code, 4 runs (209 atoms): 1,100 to 5,719 s each on 16 vCPUs (AMD EPYC, Intel Xeon).", "HISS single point with a search for lower states in our DFT code, 5 runs (209 to 210 atoms): 55 to 114 s each on one H100.", "HISS single point with a search for lower states in our DFT code (210 atoms): 93 s on one H200.", "TASK single point with a search for lower states in our DFT code, 4 runs (209 atoms): 18 to 31 s each on one H100.", "TASK single point with a search for lower states in our DFT code (210 atoms): 315 s on 16 vCPUs (AMD EPYC).", "r²SCAN relaxation in our DFT code, 8 runs (210 atoms): 14 to 20 s each on one H100.", "r²SCAN single point with a search for lower states in our DFT code (210 atoms): 18 s on one H100.", "HSE06 relaxation in our DFT code, 2 runs (210 atoms): 18 to 34 s each on one H100.", "HSE06 single point with a search for lower states in our DFT code (210 atoms): 35 s on one H100."]}